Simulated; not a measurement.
{"formula": "Ca3Pd4As4", "space_group": "Immm", "property": "pair of antisites", "of": {"defect": "As and Pd on each other's sites", "charge": 0}, "method": {"name": "r²SCAN supercell, relaxed in a fixed cell", "program": "dft", "known_error": "It wasn't checked against measurement; in our tests larger cells changed it by up to 0.52 eV, and may change it by more where the two atoms aren't neighbours or leave their sites."}, "notes": ["Two nearby atoms of unlike elements, from among As, Ca and Pd, were exchanged in a supercell of 55 atoms that repeats every 9.3 Å, and all atoms were relaxed in the fixed cell.", "An element's sites are numbered in the order in which the structure lists them."], "values": {"energy_to_exchange_two_nearby_atoms_eV": 1.12}, "structure": {"cell": {"a": 4.132, "b": 4.269, "c": 25.093}, "sites": [["Ca", "2a", 0, 0, 0], ["Ca", "4j", 0.5, 0, 0.3527], ["Pd", "4i", 0, 0, 0.2504], ["Pd", "4j", 0.5, 0, 0.0953], ["As", "4i", 0, 0, 0.4497], ["As", "4j", 0.5, 0, 0.1922]], "relaxed_in": "r²SCAN", "starting_structure": "a calculated one from the Alexandria database"}, "ground_state": {"method": "r²SCAN", "program": "dft", "energy_above_hull_meV_per_atom": 20, "magnetic_order": "none"}, "notes_on_the_results": {"notes": ["The cheapest pair that stays exchanged is As1–Pd2 (2.42 Å), whose exchange takes 1.12 eV.", "The mean distance to the atoms that were nearest to each site goes from 2.45 to 2.50 Å with Pd on As1's site (1 Pd and 2 As, which end at 2.39 to 2.68 Å) and from 2.42 to 2.50 Å with As on Pd2's site (1 Pd and 2 As, which end at 2.39 to 2.55 Å).", "A learned potential (PET-OMat) gave DFT its first guesses, and found no other low minimum by pushing the atoms around this pair, leaving aside any in which it goes back. Also relaxed: As2–Pd2 (2.43 Å), 0.65 eV higher; Ca1–Pd2 (5.31 Å) from its first guess, 2.73 eV higher; Ca1–Pd2 (5.31 Å) from a pushed guess, 2.80 eV higher. Part of that comparison is only on the relaxation's coarser k-points. Ca1–Pd2 (3.16 Å), Ca2–Pd2 (3.24 Å), As1–Ca1 (3.23 Å), another Ca2–Pd2 (3.24 Å) and another As1–Ca1 (3.23 Å) don't count, since on relaxing one of the two atoms goes back to its own site. Further pairs were relaxed only with that potential, which puts As2–Pd1 (2.53 Å), As2–Pd1 (2.58 Å), Ca1–Pd1 (6.28 Å) and 11 more higher, though it can misrank them.", "The remaining notes are on the crystal's structure and ground state.", "The crystal lies 20 meV per atom above another structure of this formula, one built by analogy with a form of Sr₃Pd₄As₄, in space group Pmmm."]}, "run_times": {"this_property": ["The learned potential PET-OMat, relaxations of a supercell with an antisite pair, 2 runs (55 atoms): 72 s (15 defect positions) and 80 s (7 defect positions) on 16 vCPUs (AMD EPYC).", "r²SCAN relaxation in a fixed cell, 11 runs (55 atoms, 18 k-points): from 66 s (6 steps) to 5.6 min (16 steps) on 16 vCPUs, summing to 33 min.", "r²SCAN single point, 22 runs: from 56 s (11 atoms, 720 k-points) to 6.3 min (55 atoms, 144 k-points) on 16 vCPUs, summing to 52 min.", "r²SCAN single point (11 atoms, 90 k-points): 16 s on 4 vCPUs (Intel Xeon).", "Together these used 23 vCPU-hours.", "Its runs, timed or not, include those on the perfect crystal."]}}